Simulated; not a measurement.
{"formula": "Ca4AsNTe", "space_group": "Cmcm", "property": "vacancy", "of": {"defect": "As vacancy", "charge": 0}, "method": {"name": "r²SCAN+rVV10 supercell, relaxed in a fixed cell", "program": "dft", "known_error": "In 25 pure metals the vacancy's energy was 0.3 eV from the measured one on average and up to 1.1 eV off, and five vacancies other than O's in compounds with a gap were 0.2 to 1.1 eV too low; no alloy or metallic compound was checked, and of magnetic compounds only two oxides, whose O vacancies were 0.3 and 0.9 eV too high."}, "notes": ["It is in a supercell of 84 atoms that repeats every 13.3 Å.", "In the compound the chemical potential of As is at most its element's, and wherever it is lower, the vacancy costs less by as much.", "This functional tends to spread electrons that may really be localised, with a distortion and a deep level, and no starting structure was made to localise a single one.", "Only the neutral defect was calculated, though in a crystal with a gap a charged one may cost less.", "The values leave out spin–orbit coupling.", "The remaining notes are on the crystal's structure and ground state.", "Without spin–orbit coupling, a narrow gap in r²SCAN+rVV10 of a compound of Sb, Te, Hg or Tl can be too wide as well as too narrow."], "structure": {"cell": {"a": 6.635, "b": 15.467, "c": 6.642}, "sites": [["Ca", "4c", 0, 0.0831, 0.25], ["Ca", "4c", 0, 0.4031, 0.25], ["Ca", "8d", 0.25, 0.25, 0], ["As", "4c", 0, 0.8872, 0.25], ["N", "4c", 0, 0.2505, 0.25], ["Te", "4c", 0, 0.6042, 0.25]], "relaxed_in": "r²SCAN+rVV10", "starting_structure": "a calculated one from the Alexandria database"}, "values": {"formation_energy_with_its_atom_put_in_its_element_eV": 4.16, "the_same_with_no_atom_moved_eV": 4.62, "element_as": "grey As (space group R-3m)", "change_of_net_moment_muB": null}, "ground_state": {"method": "r²SCAN+rVV10", "program": "dft", "energy_above_hull_meV_per_atom": 8, "magnetic_order": "none"}, "notes_on_the_results": {"notes": ["Relaxing moves the nearest atoms: 9 Ca by 0.03 to 0.26 Å outwards.", "It has no moment in this cell, where both spins share an odd number of electrons equally, though a lone vacancy would have at least one unpaired. The crystal's gap in r²SCAN+rVV10 is 1.02 eV, and the vacancy leaves 2.0 electrons in it, about 0.5 eV above the valence band, and 1.0 electrons in the conduction band or near it. Electrons or holes crowd the band of so small a cell, and an estimate of that, 0.32 eV, has been taken off the energy. Even so, the vacancy's energy can lie 0.5 eV from a lone one's.", "A learned potential (PET-OMat) gave DFT its first guess, and found no other low minimum by pushing the atoms around this vacancy."]}, "run_times": {"this_property": ["The learned potential PET-OMat, relaxations of a supercell with a vacancy (83 atoms, 1 defect position): 34 s on 16 vCPUs (AMD EPYC).", "r²SCAN+rVV10 relaxation in a fixed cell, 2 runs (4 k-points, 4 steps): 28 s (83 atoms) and 32 s (84 atoms) on 16 vCPUs.", "r²SCAN+rVV10 single point, 4 runs (83 atoms): from 12 s (4 k-points) to 75 s (4 k-points, spin-polarised) on 16 vCPUs, summing to 3.2 min.", "r²SCAN+rVV10 single point, 2 runs (14 atoms): 18 s (24 k-points) and 26 s (48 k-points) on 4 vCPUs (Intel Xeon).", "Together these used 79 vCPU-minutes.", "Its runs, timed or not, include those on the perfect crystal, but not any shared ones behind its element's energy."]}}